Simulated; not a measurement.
{"material": "amorphous Ta₀.₈Sc₀.₂O₁.₉₇N₀.₂₂ on 4H-SiC", "family": "amorphous insulators on GaN and silicon carbide", "design": {"channel": "4H-SiC", "host": "Ta", "guest": "Sc", "share": 0.2, "nitrogen": 0.1}, "what": "band alignment of amorphous Ta₀.₈Sc₀.₂O₁.₉₇N₀.₂₂ on 4H-SiC(0001)", "method": "The line-up is the mean of 10 stacks in r²SCAN, and the insulator's edges are the median of 6 vibrating cells in dielectric-dependent PBE0. All were quenched with the learned potential PET-MAD. The channel's edges are HSE06's, with spin–orbit coupling. The code is our DFT code, but for the channel's lattice and spin–orbit shift and the permittivity, which are VASP's. The interfaces are abrupt, with no interlayer. A stack has a gap if r²SCAN gives it over 0.3 eV at its one k-point. The others are averaged in, and the barriers are unsound if they are the majority. The optical permittivity is from r²SCAN in VASP.", "check_against_measurements": {"summary": "Barriers for holes were compared with 18 photoemission values from three groups, mostly of simple oxides on GaN. A change of insulator within one group's values was 0.63 eV off, against 1.03 eV for predicting no change, but among the metal oxides alone it was hardly better than predicting no change. Barriers for electrons failed the same check (1.6 eV off, no better than no change), and oxynitrides, the interface's own dipole and the other properties are unchecked.", "properties": {"barrier for holes": {"bar": "missed, with an error in a change of 0.63 eV, where 0.5 was allowed and predicting no change gives 1.03", "least_change_taken_as_resolved": "0.65 eV"}}, "failed": {"barrier for electrons": "an error in a change of 1.63 eV, against a bar of 0.50 and 1.60 for predicting no change"}}, "known_limit": "Against 12 measured cases on GaN and SiC, ten of this method's conduction edges were within about 0.8 eV, as often high as low. MgO's was about 3 eV too low, and that of an oxide of Al and Ti 1.5 eV too high. So a change in the barrier for electrons between insulators was no better than predicting none.", "caveats": ["By our own rule, a cell is partly crystallised if its cations' strongest Bragg peak is over half a perfect crystal's. Glassy ones have 0.15 to 0.4 of it, and some lie between.", "The hybrid's gaps of these glasses can miss those of real films by about 2 eV either way. Silica's is 9.9 eV against a measured 8.9 (Afanas'ev and Stesmans, 2000), and MgO's barriers on GaN are 2.3 eV for holes and 0.1 for electrons, against a measured 1.2 and 2.8 (Supardan and colleagues, 2019)."], "percent_of_stacks_with_a_gap": 100.0, "channel_gap_ev": 3.137, "values": {"electron_barrier_ev": 0.155, "hole_barrier_ev": 1.542, "insulator_gap_ev": 4.834, "density_g_cm3": 6.747, "optical_permittivity": 4.336}, "standard_errors_of_sampling": {"electron_barrier_ev": 0.131, "hole_barrier_ev": 0.119, "insulator_gap_ev": 0.151, "density_g_cm3": 0.117, "optical_permittivity": 0.117}, "partly_crystallised_but_counted_with_the_rest": {"stacks": "0 of 10", "cells_of_the_glass": "0 of 6"}, "definitions": "The barrier for holes is the channel's valence edge less the insulator's, and that for electrons is the insulator's conduction edge less the channel's. By our own rule, the glass's valence edge passes over one filled level for every 20 anions, which in oxides usually puts it 0.2 to 0.7 eV under the highest, and with nitrogen can put it further. Its conduction edge passes over up to as many empty levels that are spread over fewer than ten atoms.", "run_times": ["r²SCAN and HSE06 on the channel's crystal in our DFT code (8 atoms): 8 s on 16 vCPUs (Intel Xeon).", "melt, quench and vibrations of the glass with PET-MAD, 6 runs (99 atoms): 688 to 2,111 s each on 4 vCPUs (AMD EPYC, Intel Xeon).", "r²SCAN relaxation of the glass in our DFT code, 6 runs (99 atoms): 263 to 852 s each on 16 vCPUs (Intel Xeon).", "levels of the glass in our DFT code, once with HSE06 and twice with dielectric-dependent PBE0, 6 runs (99 atoms): 327 to 573 s each on 16 vCPUs (Intel Xeon).", "melt and quench of the insulator on the channel with PET-MAD, 10 runs (275 atoms): 857 to 1,807 s each on 16 vCPUs (AMD EPYC, Intel Xeon).", "r²SCAN relaxation of the stack in our DFT code, 10 runs (371 atoms): 196 to 409 s each on 16 vCPUs (Intel Xeon)."]}